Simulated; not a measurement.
{"formula": "Ba3Zr2O7", "space_group": "I4/mmm", "property": "infrared spectrum", "method": {"name": "r²SCAN, from the harmonic vibrations at Γ and the Born charges", "program": "dft", "known_error": "In our tests of r²SCAN on 200 measured infrared and Raman lines of 41 crystals, half of the frequencies were within 1.6% and nine in ten within 7%, soft ones worst, but no intensity was compared with a measurement."}, "notes": ["By symmetry, the optical modes are 4A1g + B1g + 5Eg, seen in Raman spectra alone; 5A2u + 6Eu, seen in infrared spectra alone; and B2u, seen in neither.", "The lines are at their harmonic, transverse frequencies. Stability away from Γ wasn't calculated. Only some are described one by one, mostly the strongest. Intensities are areas, averaged over directions and for a mole of the formula as it's written. A relative one has the largest as 100, and is null where symmetry forbids the line. Brackets give the direction of the field that is absorbed. Only the main shares of the kinetic energy are given. A line with no motion named may still stretch bonds.", "The remaining notes are on the crystal's structure and ground state.", "The gap in r²SCAN is typically 20 to 30% too narrow, by our tests."], "caution": "Some of these results are doubtful; see the notes after them.", "structure": {"cell": {"a": 4.203, "c": 21.854}, "sites": [["Ba", "2a", 0, 0, 0], ["Ba", "4e", 0, 0, 0.186], ["Zr", "4e", 0, 0, 0.4027], ["O", "2b", 0, 0, 0.5], ["O", "4e", 0, 0, 0.307], ["O", "8g", 0, 0.5, 0.0962]], "relaxed_in": "r²SCAN", "starting_structure": "a calculated one from the Materials Project"}, "values": {"infrared_active_lines": 11, "strongest_line_cm-1": 211, "its_intensity_km_per_mol": 3641, "total_intensity_km_per_mol": 14294, "highest_polar_longitudinal_frequency_cm-1": 678, "lines": [{"frequency_cm-1": 67, "symmetry": "Eg", "relative_intensity": null, "raman_active": true, "kinetic_energy": "Ba 78%, Zr 17%"}, {"frequency_cm-1": 106, "symmetry": "Eu (⊥ c)", "relative_intensity": 60, "raman_active": false, "kinetic_energy": "O 51%, Ba 36%"}, {"frequency_cm-1": 141, "symmetry": "A2u (∥ c)", "relative_intensity": 15, "raman_active": false, "kinetic_energy": "Ba 57%, O 26%, Zr 17%"}, {"frequency_cm-1": 176, "symmetry": "Eu (⊥ c)", "relative_intensity": 17, "raman_active": false, "kinetic_energy": "O 72%, Zr 23%"}, {"frequency_cm-1": 211, "symmetry": "Eu (⊥ c)", "relative_intensity": 100, "raman_active": false, "kinetic_energy": "O 64%, Zr 34%"}, {"frequency_cm-1": 242, "symmetry": "Eu (⊥ c)", "relative_intensity": 4, "raman_active": false, "kinetic_energy": "O 98%"}, {"frequency_cm-1": 285, "symmetry": "A2u (∥ c)", "relative_intensity": 79, "raman_active": false, "kinetic_energy": "O 52%, Zr 47%", "motion": "stretches Zr–O"}, {"frequency_cm-1": 446, "symmetry": "A2u (∥ c)", "relative_intensity": 30, "raman_active": false, "kinetic_energy": "O 99%", "motion": "stretches Zr–O"}, {"frequency_cm-1": 502, "symmetry": "Eu (⊥ c)", "relative_intensity": 81, "raman_active": false, "kinetic_energy": "O 98%", "motion": "stretches Zr–O"}, {"frequency_cm-1": 660, "symmetry": "A2u (∥ c)", "relative_intensity": 2, "raman_active": false, "kinetic_energy": "O 99%", "motion": "stretches Zr–O"}], "all_absorbing_lines_cm-1": [76, 106, 129, 141, 176, 211, 242, 285, 446, 502, 660], "their_relative_intensities": [0, 60, 3, 15, 17, 100, 4, 79, 30, 81, 2]}, "ground_state": {"method": "r²SCAN", "program": "dft", "energy_above_hull_meV_per_atom": 0, "magnetic_order": "none"}, "notes_on_the_results": {"notes": ["The second strongest line, at 502 cm⁻¹, is 81% as strong as the strongest, so a small error could make them change places.", "The Born charges, as means over directions and each element's atoms, are 2.69 for Ba, 5.76 for Zr and −2.80 for O."]}, "run_times": {"this_property": ["r²SCAN DFPT Γ-point phonons, permittivity and Born charges with their ground state (12 atoms, 64 k-points, 128-point k-mesh for the field's response in a reduced basis): 2.3 min on 16 vCPUs (AMD EPYC)."]}}